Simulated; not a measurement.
{"defect": "interstitial C", "place": "0.7 Å into the amorphous SiO₂ from interface 2, 4H-SiC(11-20) under SiO₂", "stack": "SiO₂ on 4H-SiC(11-20)", "series": ["interstitial C in a stack of SiO₂ on 4H-SiC(11-20), by its depth at interface 2, 4H-SiC(11-20) under SiO₂"], "model": "The clean cell has 247 atoms and is 10.7 × 10.1 Å in the plane. It repeats 15 Å of 4H-SiC and 11 Å of amorphous SiO₂, with no vacuum. In the plane the 4H-SiC has r²SCAN's lattice constant (a = 3.078 Å). The film is one small, fully bonded network of about 2.2 g/cm³, which stands in for the glass. Interface 1 has seven Si–O, four C–Si and three C–O bonds to the film. Interface 2 has seven Si–O, five C–Si and two C–O bonds to the film. The cell is one of 48 networks that were annealed by switching bonds under a model of springs, with four H atoms on chosen sorts of site. The learned potential PET-MAD relaxed the lowest, and r²SCAN chose among eight for a low energy, a clean gap, a small field in the channel and a usual density. The cell was aged until 47 anneals and pushes with PET-MAD proposed nothing that r²SCAN put 0.01 eV lower. r²SCAN then relaxed its atoms and its period. A real interface has many local structures, and this is only one.", "method": "Plane-wave PAW DFT in our DFT code, with waves that fade out about a cutoff of 510 eV and end at 561, the one k-point (¼, ¼, ¼) and 0.01 eV of Gaussian smearing. The meta-GGA r²SCAN and the screened hybrid HSE06 each relaxed all the atoms, at a fixed lattice. The learned potential PET-MAD, which knows no charge, relaxed 80 starts near this site and proposed 19 forms. Rough neutral single points, and then the relaxed states' orbitals, suggested which charges could be stable with the Fermi level between about -1.6 and 4.7 eV on HSE06's scale below. No charge past ±4 was tried, nor past ±2 in a cell that differs from the clean one only by an O atom or an added H. r²SCAN relaxed the likeliest forms, and some that were built by rule, with the charge +2, +1, 0, −1, −2, −3 or −4. In each charge that it held, it also relaxed any new form among the lowest two that another learned potential found from those forms and 32 or more distortions. That search had two rounds, whose starts and forms are counted together, repeats included. The second had more and other distortions, and handed up to twice as many forms to r²SCAN. HSE06 relaxed the lowest of them and further starts, with the charge +2, +1, 0, −1 or −2. Each charge's lowest state was then solved again, in every functional, with a free spin and a search for lower electronic states. A charge counts only if it stays at the defect. Its periodic images are removed by this study's own solution of Komsa and Pasquarello's model, with a Gaussian charge and a fitted dipole between layers of calculated permittivity, lined up at the far atoms. As a check, HSE06 relaxed each state again in a cell of twice the area, without that search. A layer's band edges are calculated apart, in the same functional on a k-mesh, and lined up by the potential at its inner atoms. They are the bulk material's, and lack a thin layer's confinement, though a monolayer's are those of the lone sheet. A crystal's have r²SCAN's shift from spin–orbit coupling, which nothing else has, and a glass's lie in the tails of its bands. No energy has vibrations or temperature.", "known_errors": "Against 10 measured levels of dangling bonds at Si and SiC under SiO₂, HSE06 was 0.58 eV off on average (28% of the gap). That failed our check, as it did no better between like cases than predicting no change. On Si its +1/0 levels were on average 0.31 eV too low (28%), and its 0/−1 levels 0.13 eV too high (12%). On SiC those of a C adatom over a second-layer C, which may not be the measured centre, were 2.01 eV too high (62%). On the hollow site, which was tried afterwards, its +1/0 level was 0.43 eV too low (13%), and its 0/−1 level 0.92 eV too high (28%). Against 46 measured levels of main-group defects in bulk crystals, placed in the middle of such stacks' channels, HSE06 gave a value for 43, and was 0.13 eV off on average (7% of the gap). That missed our marks, but beat predicting no change between like cases. Against 24 measured levels of transition metals placed likewise, HSE06 was 0.18 eV off on average (13% of the gap). That passed our check. Against 9 measured levels in insulators, which are less surely assigned, HSE06 gave a value for 7, and was 0.54 eV off on average (8% of the insulator's calculated gap), mostly too low. That missed our marks, but beat predicting no change between like cases. Against 36 measured valence offsets at insulators, HSE06 was 0.73 eV off on average (36% of their size), mostly too low. That missed our marks, but beat predicting no change between like cases. HSE06's isotropic hyperfine couplings were a median of 22% from 9 measured ones. That missed our marks, but beat predicting no change between like cases. A 4×4 k-mesh moved r²SCAN's formation energies of seven defects by up to 0.03 eV (about 1%) in a stack on Si that is 12 Å wide, and a Si vacancy's by 0.18 eV (about 5%) in one of 11 Å. The search for forms had one round unless the method says two, and it can miss a lower one, above all in a glass. After one round, a harder search put some charge over 0.1 eV lower in r²SCAN in 18 of 70 random defects, by 0.55 eV on average (19% of those formation energies) and up to 1.3. After two, a third round did so in 8 of 50 others, by 0.47 eV on average (23% of those formation energies) and up to 1.0. A state with fewer than two unpaired electrons had our DFT code's light search for lower electronic states, and its standard one lowered none of 180 such states. In 139 defects, VASP's r²SCAN levels on the same structures differed by 0.02 eV on average (0.8% of the first layer's HSE06 gap).", "notes": ["In r²SCAN the search found a lower electronic state for charge −2, whose energy is given without a relaxation of its own.", "In HSE06 these atoms have left their sites in the clean stack, by up to 2.2 Å: in charge +1, 0, −1 and −2, O199. The energies and levels of such a charge include that rearrangement.", "In charge −2 the atoms ended in different forms in HSE06 and r²SCAN, so part of their difference is one of structure.", "In HSE06's charge −2 the added atom has pushed one of the stack's own over 2 Å away. The place given is the added atom's, and the trap may lie several Å from it.", "The defect may have further levels in its own layer's wider gap, since a charge whose orbital lies in the bands of 4H-SiC can't be kept on it here.", "In charge −2 it lies 1.9 Å into the amorphous SiO₂ from interface 2, 4H-SiC(11-20) under SiO₂.", "At a level outside the gap of 4H-SiC, one of the two charges would in time give its carrier to those bands. It stays at the defect here, since this thin cell's gap is wider or its own atoms hold it."], "conventions": "Edges, levels and orbitals count from each functional's own valence edge of 4H-SiC, where that layer comes nearest to the defect. A formation energy has the Fermi level there, and exchanges atoms with graphite. A solid element has its r²SCAN structure, a dense k-mesh, and no spin unless it's Cr, Mn, Fe, Co or Ni. Atoms keep their numbers in the clean stack. The near atoms' places count from the defect's centre, with z across the layers. Each is at its periodic image nearest that, so a bond may cross the cell's edge. An IAO charge is an atom's charge in our DFT code's intrinsic atomic orbitals. A distortion includes any shift of whole layers against each other, which so small a cell can exaggerate.", "band_edges_eV": {"HSE06": {"4H-SiC": {"valence": 0.0, "conduction": 3.13}, "amorphous SiO₂": {"valence": -2.12, "conduction": 5.35}}, "HISS": {"4H-SiC": {"valence": 0.0, "conduction": 3.67}, "amorphous SiO₂": {"valence": -2.44, "conduction": 6.1}}, "TASK": {"4H-SiC": {"valence": 0.0, "conduction": 2.96}, "amorphous SiO₂": {"valence": -1.94, "conduction": 6.56}}, "r²SCAN": {"4H-SiC": {"valence": 0.0, "conduction": 2.6}, "amorphous SiO₂": {"valence": -1.7, "conduction": 4.66}}, "G₀W₀ from HSE06, in the bulk crystal, on HSE06's scale, with no like correction to the defect's levels": {"known_error": "G₀W₀'s edges aren't shown to be better than the hybrids'. It has no vertex terms or vibrations, its gap of Si is 1.41 eV, or 26% over the 1.12 measured at room temperature, and a start from r²SCAN made seven crystals' gaps 6 to 15% narrower.", "4H-SiC": {"valence": -0.68, "conduction": 3.01}}}, "lowest held charges as the Fermi level rises through the gap of 4H-SiC": {"HSE06": ["+2", "0", "−1"], "HISS": ["+2", "0", "−1"], "TASK": ["+2", "0"], "r²SCAN": ["+2", "0"]}, "charge_transition_levels": [{"charges": "+2/+1", "eV": {"HISS": 2.03, "TASK": 1.33, "r²SCAN": 1.23}, "against 4H-SiC": {"in the gap": ["HSE06", "HISS", "TASK", "r²SCAN"]}, "in_HSE06": {"both_charges_can_be_the_lowest": false, "mass_weighted_distortion_angstrom_root_u": 5.4, "note": "The two charges differ in their bonds, so the distortion and any relaxation energy include that rebonding, which may have a barrier.", "from the edges of 4H-SiC, eV": {"over_valence": 1.72, "under_conduction": 1.41}, "from the edges of amorphous SiO₂, eV": {"over_valence": 3.84, "under_conduction": 3.63}, "at the fixed atoms of charge +2": {"vertical_level_eV": 2.96, "relaxation_energy_eV": 1.24}, "eV in a cell of twice the area": 1.83}}, {"charges": "+2/0", "eV": {"HISS": 1.28, "TASK": 0.73, "r²SCAN": 0.64}, "against 4H-SiC": {"in the gap": ["HSE06", "HISS", "TASK", "r²SCAN"]}, "in_HSE06": {"both_charges_can_be_the_lowest": true, "mass_weighted_distortion_angstrom_root_u": 6.7, "note": "The two charges differ in their bonds, so the distortion and any relaxation energy include that rebonding, which may have a barrier.", "from the edges of 4H-SiC, eV": {"over_valence": 1.03, "under_conduction": 2.11}, "from the edges of amorphous SiO₂, eV": {"over_valence": 3.15, "under_conduction": 4.32}, "eV in a cell of twice the area": 1.09}}, {"charges": "+1/0", "eV": {"HISS": 0.52, "TASK": 0.12, "r²SCAN": 0.04}, "against 4H-SiC": {"in the gap": ["HSE06", "HISS", "TASK", "r²SCAN"]}, "in_HSE06": {"both_charges_can_be_the_lowest": false, "mass_weighted_distortion_angstrom_root_u": 1.7, "from the edges of 4H-SiC, eV": {"over_valence": 0.34, "under_conduction": 2.8}, "from the edges of amorphous SiO₂, eV": {"over_valence": 2.46, "under_conduction": 5.01}, "at the fixed atoms of charge +1": {"vertical_level_eV": 1.5, "relaxation_energy_eV": 1.16}, "at the fixed atoms of charge 0": {"vertical_level_eV": -0.04}, "eV in a cell of twice the area": 0.35}}, {"charges": "0/−1", "eV": {"HISS": 3.41, "TASK": 3.18, "r²SCAN": 2.62}, "against 4H-SiC": {"in the gap": ["HSE06", "HISS"], "over the conduction edge": ["TASK", "r²SCAN"]}, "in_HSE06": {"both_charges_can_be_the_lowest": true, "mass_weighted_distortion_angstrom_root_u": 6.4, "note": "The two charges differ in their bonds, so the distortion and any relaxation energy include that rebonding, which may have a barrier.", "from the edges of 4H-SiC, eV": {"over_valence": 3.11, "under_conduction": 0.03}, "from the edges of amorphous SiO₂, eV": {"over_valence": 5.23, "under_conduction": 2.24}, "at the fixed atoms of charge −1": {"vertical_level_eV": 1.91, "relaxation_energy_eV": 1.2}, "eV in a cell of twice the area": 3.11}}, {"charges": "−1/−2", "eV": {"TASK": 3.62}, "against 4H-SiC": {"over the conduction edge": ["HSE06", "HISS", "TASK", "r²SCAN"]}, "in_HSE06": {"both_charges_can_be_the_lowest": true, "mass_weighted_distortion_angstrom_root_u": 8.5, "note": "The two charges differ in their bonds, so the distortion and any relaxation energy include that rebonding, which may have a barrier.", "from the edges of 4H-SiC, eV": {"under_conduction": -1.55}, "from the edges of amorphous SiO₂, eV": {"over_valence": 6.8, "under_conduction": 0.67}, "at the fixed atoms of charge −2": {"vertical_level_eV": 2.16, "relaxation_energy_eV": 2.52}, "eV in a cell of twice the area": 4.75}}], "U = E(q+1) + E(q−1) − 2E(q), in eV, by q": {"+1": {"HSE06": -1.38, "HISS": -1.51, "TASK": -1.21, "r²SCAN": -1.19}, "0": {"HSE06": 2.77, "HISS": 2.89, "TASK": 3.06, "r²SCAN": 2.58}, "−1": {"TASK": 0.44}}, "charge_states": [{"charge": "+2", "formation_energy_eV": {"HSE06": -0.58, "HISS": -1.03, "r²SCAN": 0.16}, "in_HSE06": {"net_spin_moment_mu_B": 0, "atoms": [{"atom": "C248", "bonds_angstrom": {"O199": 1.135, "C6": 1.355}, "bond_angles_degrees": [164.4], "iao_charge": 0.55}, {"atom": "C6", "bonds_angstrom": {"C248": 1.355, "Si5": 1.941, "Si19": 1.946, "Si7": 1.968}, "bond_angles_degrees": [97.5, 99.1, 109.4, 109.4, 111.7, 128.1], "iao_charge": -0.81, "iao_charge_in_the_clean_stack": -0.63}, {"atom": "O199", "bonds_angstrom": {"C248": 1.135}, "iao_charge": -0.18, "iao_charge_in_the_clean_stack": -0.65}, {"atom": "Si175", "bonds_angstrom": {"O234": 1.59, "O235": 1.631, "O226": 1.81, "C12": 1.831}, "bond_angles_degrees": [103.1, 107.1, 107.2, 108.7, 109.2, 121.0], "iao_charge": 1.62, "iao_charge_in_the_clean_stack": 1.66}], "new_bonds_angstrom": {"C6–C248": 1.36, "Si175–O226": 1.81, "O199–C248": 1.14}, "broken_bonds_angstrom": {"C6–O199": 2.47, "Si175–O199": 3.14}, "largest_move_of_a_host_atom_angstrom": {"within 5 Å": 1.14, "beyond": 0.23}, "included_correction_for_periodic_images_eV": 0.46, "near_atoms_angstrom": {"C248": [0.09, 0.33, 0.13], "O199": [0.0, 0.2, -0.99], "C6": [0.43, 0.2, 1.44], "Si5": [0.46, -1.74, 1.5], "O235": [-2.47, -0.06, 0.21], "O202": [1.35, -2.16, 0.2], "O247": [-0.28, 2.55, 0.18], "Si7": [2.28, 0.88, 1.35], "O228": [2.8, 0.01, 0.07], "Si175": [-2.3, -1.68, 0.05], "C12": [-1.3, -2.25, 1.48], "O234": [-1.85, -2.01, -1.44], "Si19": [-0.51, 0.88, 3.0], "Si182": [2.89, -1.63, -0.1], "Si186": [-0.2, 3.28, -1.3], "Si15": [-3.13, 0.86, 1.44], "O229": [-0.05, 2.43, -2.65], "O226": [-3.93, -2.45, 0.18]}}, "change of HSE06's formation energy in a cell of twice the area, eV": -0.12, "higher_forms_without_the_electronic_search": {"r²SCAN": [{"eV_higher": 0.31, "net_spin_moment_mu_B": 0, "new_bonds_angstrom": {"C6–C248": 1.42, "O199–C248": 1.28, "O247–C248": 1.32}, "broken_bonds_angstrom": {"Si1–O247": 2.34, "C6–O199": 2.37}}, {"eV_higher": 1.98, "net_spin_moment_mu_B": 0, "new_bonds_angstrom": {"Si175–C248": 2.0, "O199–C248": 1.12}, "broken_bonds_angstrom": {"C6–O199": 3.56, "Si175–O199": 3.08}}]}}, {"charge": "+1", "formation_energy_eV": {"HSE06": 1.14, "HISS": 1.0, "r²SCAN": 1.39}, "in_HSE06": {"net_spin_moment_mu_B": 1, "atoms": [{"atom": "C248", "bonds_angstrom": {"O199": 1.181, "C6": 1.446, "Si175": 2.086}, "bond_angles_degrees": [109.3, 109.9, 140.1], "iao_charge": 0.24}, {"atom": "O199", "bonds_angstrom": {"C248": 1.181}, "iao_charge": -0.21, "iao_charge_in_the_clean_stack": -0.65}, {"atom": "C6", "bonds_angstrom": {"C248": 1.446, "Si7": 1.905, "Si5": 1.913, "Si19": 1.932}, "bond_angles_degrees": [89.8, 106.4, 107.6, 110.0, 111.9, 128.3], "iao_charge": -0.82, "iao_charge_in_the_clean_stack": -0.63}, {"atom": "Si175", "bonds_angstrom": {"O234": 1.583, "O235": 1.609, "C12": 1.828, "C248": 2.086}, "bond_angles_degrees": [84.0, 97.4, 109.8, 113.2, 118.8, 123.0], "iao_charge": 1.54, "iao_charge_in_the_clean_stack": 1.66}], "new_bonds_angstrom": {"Si175–C248": 2.09, "O199–C248": 1.18}, "broken_bonds_angstrom": {"C6–O199": 2.47, "Si175–O199": 2.72}, "largest_move_of_a_host_atom_angstrom": {"within 5 Å": 1.29, "beyond": 0.13}, "hirshfeld_spins": {"O199": 0.35, "C248": 0.2, "Si175": 0.14, "C6": 0.09}, "hyperfine_couplings_MHz": [{"atom": "O199", "isotope": "O-17", "isotropic": -34.4, "principal_values": [-165.0, 27.7, 34.1]}, {"atom": "Si175", "isotope": "Si-29", "isotropic": -105.4, "principal_values": [-150.9, -83.0, -82.2]}, {"atom": "C6", "isotope": "C-13", "isotropic": 40.5, "principal_values": [26.6, 27.8, 67.1]}, {"atom": "C248", "isotope": "C-13", "isotropic": 10.8, "principal_values": [-16.3, -7.2, 55.8]}], "localised_orbitals": [{"eV": 1.02, "spin": "down", "filling": 0.0, "share_on_the_near_atoms": 0.9, "largest_shares": {"O199": 0.31, "C248": 0.21, "Si175": 0.13, "C6": 0.09}}, {"eV": 3.22, "spin": "up", "filling": 0.0, "share_on_the_near_atoms": 0.65, "largest_shares": {"C248": 0.26, "O199": 0.13, "C6": 0.05, "Si19": 0.04}}], "included_correction_for_periodic_images_eV": 0.11, "near_atoms_angstrom": {"C248": [0.02, 0.04, 0.07], "O199": [0.36, 0.3, -1.03], "C6": [0.47, 0.17, 1.44], "Si175": [-1.63, -1.23, -0.01], "Si5": [0.53, -1.73, 1.6], "O235": [-2.48, 0.13, 0.14], "O202": [1.36, -2.19, 0.26], "O247": [-0.32, 2.57, 0.2], "Si7": [2.24, 0.87, 1.35], "O228": [2.83, -0.01, 0.1], "C12": [-1.25, -2.21, 1.48], "O234": [-1.75, -1.87, -1.46], "Si19": [-0.5, 0.86, 2.96], "Si182": [2.89, -1.64, -0.05], "Si186": [-0.23, 3.28, -1.27], "Si15": [-3.15, 0.9, 1.44], "O229": [-0.1, 2.47, -2.65]}}, "change of HSE06's formation energy in a cell of twice the area, eV": -0.01, "higher_forms_without_the_electronic_search": {"HSE06": [{"eV_higher": 0.09, "net_spin_moment_mu_B": 1, "new_bonds_angstrom": {"C6–C248": 1.41, "O199–C248": 1.24}, "broken_bonds_angstrom": {"C6–O199": 2.41}}], "r²SCAN": [{"eV_higher": 0.11, "net_spin_moment_mu_B": 1, "new_bonds_angstrom": {"C6–C248": 1.41, "O199–C248": 1.25}, "broken_bonds_angstrom": {"C6–O199": 2.42}}, {"eV_higher": 0.22, "net_spin_moment_mu_B": 1, "new_bonds_angstrom": {"C6–C248": 1.46, "O199–C248": 1.32, "O247–C248": 1.5}, "broken_bonds_angstrom": {"C6–O199": 2.42}}, {"eV_higher": 0.26, "net_spin_moment_mu_B": 1, "new_bonds_angstrom": {"Si175–O226": 1.86, "O199–C248": 1.13}, "broken_bonds_angstrom": {"C6–O199": 4.9, "Si175–O199": 4.47}}, {"eV_higher": 0.55, "net_spin_moment_mu_B": 1, "new_bonds_angstrom": {"Si175–C248": 2.0, "O199–C248": 1.12}, "broken_bonds_angstrom": {"C6–O199": 3.53, "Si175–O199": 3.08}}, {"eV_higher": 2.61, "net_spin_moment_mu_B": 1, "new_bonds_angstrom": {"Si171–C248": 1.99, "Si186–C248": 1.94, "O229–C248": 1.19}, "broken_bonds_angstrom": {"Si171–O229": 2.81, "Si186–O229": 2.82}}]}}, {"charge": "0", "formation_energy_eV": {"HSE06": 1.48, "HISS": 1.52, "r²SCAN": 1.43}, "in_HSE06": {"net_spin_moment_mu_B": 0, "atoms": [{"atom": "C248", "bonds_angstrom": {"O199": 1.209, "C6": 1.524, "Si175": 1.887}, "bond_angles_degrees": [110.5, 124.4, 125.1], "iao_charge": 0.11}, {"atom": "C6", "bonds_angstrom": {"C248": 1.524, "Si7": 1.861, "Si5": 1.886, "Si19": 1.895}, "bond_angles_degrees": [88.4, 106.9, 107.3, 109.9, 112.2, 128.7], "iao_charge": -0.89, "iao_charge_in_the_clean_stack": -0.63}, {"atom": "O199", "bonds_angstrom": {"C248": 1.209}, "iao_charge": -0.42, "iao_charge_in_the_clean_stack": -0.65}, {"atom": "Si175", "bonds_angstrom": {"O234": 1.603, "O235": 1.632, "C12": 1.872, "C248": 1.887}, "bond_angles_degrees": [91.6, 102.0, 110.6, 115.2, 115.5, 118.5], "iao_charge": 1.47, "iao_charge_in_the_clean_stack": 1.66}], "new_bonds_angstrom": {"C6–C248": 1.52, "Si175–C248": 1.89, "O199–C248": 1.21}, "broken_bonds_angstrom": {"C6–O199": 2.43, "Si175–O199": 2.76}, "largest_move_of_a_host_atom_angstrom": {"within 5 Å": 1.38, "beyond": 0.14}, "included_correction_for_periodic_images_eV": 0.0, "near_atoms_angstrom": {"C248": [0.0, 0.0, 0.0], "O199": [0.52, 0.49, -0.97], "C6": [0.48, 0.18, 1.44], "Si175": [-1.5, -1.14, -0.06], "Si5": [0.52, -1.7, 1.6], "O235": [-2.52, 0.12, 0.13], "O202": [1.38, -2.2, 0.28], "O247": [-0.38, 2.62, 0.24], "Si7": [2.21, 0.85, 1.35], "O228": [2.89, -0.02, 0.14], "C12": [-1.25, -2.19, 1.47], "O234": [-1.76, -1.87, -1.46], "Si19": [-0.48, 0.85, 2.93], "Si182": [2.9, -1.65, -0.03], "Si186": [-0.24, 3.25, -1.26], "Si15": [-3.15, 0.88, 1.43], "O229": [-0.12, 2.48, -2.66]}}, "change of HSE06's formation energy in a cell of twice the area, eV": 0.0, "higher_forms_without_the_electronic_search": {"r²SCAN": [{"eV_higher": 1.05, "net_spin_moment_mu_B": 0, "new_bonds_angstrom": {"C6–Si175": 2.12, "O199–C248": 1.13}, "broken_bonds_angstrom": {"C6–O199": 4.77, "Si175–O199": 4.11}}, {"eV_higher": 1.24, "net_spin_moment_mu_B": 0, "new_bonds_angstrom": {"C6–C248": 1.46, "Si7–C248": 2.03, "O199–C248": 1.31}, "broken_bonds_angstrom": {"C6–O199": 2.38}}, {"eV_higher": 1.5, "net_spin_moment_mu_B": 0, "new_bonds_angstrom": {"Si175–O226": 1.88, "O199–C248": 1.13}, "broken_bonds_angstrom": {"C6–O199": 4.93, "Si175–O199": 4.56}}]}}, {"charge": "−1", "formation_energy_eV": {"HSE06": 4.59, "HISS": 4.94, "r²SCAN": 4.05}, "in_HSE06": {"net_spin_moment_mu_B": 1, "atoms": [{"atom": "C248", "bonds_angstrom": {"O199": 1.339, "C6": 1.5, "Si175": 1.822}, "bond_angles_degrees": [113.5, 120.0, 126.3], "iao_charge": -0.14}, {"atom": "C6", "bonds_angstrom": {"C248": 1.5, "Si7": 1.838, "Si5": 1.869, "Si19": 1.887}, "bond_angles_degrees": [91.7, 108.6, 109.6, 110.5, 112.0, 122.1], "iao_charge": -0.85, "iao_charge_in_the_clean_stack": -0.63}, {"atom": "O199", "bonds_angstrom": {"C248": 1.339, "Si186": 1.737}, "bond_angles_degrees": [129.0], "iao_charge": -0.59, "iao_charge_in_the_clean_stack": -0.65}, {"atom": "Si175", "bonds_angstrom": {"O234": 1.613, "O235": 1.64, "C248": 1.822, "C12": 1.897}, "bond_angles_degrees": [95.7, 103.0, 106.8, 115.2, 116.0, 118.7], "iao_charge": 1.47, "iao_charge_in_the_clean_stack": 1.66}], "new_bonds_angstrom": {"C6–C248": 1.5, "Si175–C248": 1.82, "Si186–O199": 1.74, "O199–C248": 1.34}, "broken_bonds_angstrom": {"C6–O199": 2.53, "Si175–O199": 2.75}, "largest_move_of_a_host_atom_angstrom": {"within 5 Å": 1.48, "beyond": 0.31}, "hirshfeld_spins": {"C248": 0.47, "O199": 0.13}, "hyperfine_couplings_MHz": [{"atom": "C248", "isotope": "C-13", "isotropic": 76.9, "principal_values": [10.4, 11.6, 208.8]}, {"atom": "Si19", "isotope": "Si-29", "isotropic": -120.4, "principal_values": [-133.9, -113.8, -113.4]}, {"atom": "O199", "isotope": "O-17", "isotropic": -29.4, "principal_values": [-67.1, -12.0, -9.1]}, {"atom": "Si175", "isotope": "Si-29", "isotropic": 43.9, "principal_values": [36.0, 45.8, 50.0]}], "localised_orbitals": [{"eV": 2.36, "spin": "up", "filling": 1.0, "share_on_the_near_atoms": 0.9, "largest_shares": {"C248": 0.44, "O199": 0.14, "C6": 0.07}}], "included_correction_for_periodic_images_eV": 0.14, "near_atoms_angstrom": {"C248": [-0.15, 0.15, 0.08], "O199": [0.16, 0.94, -0.95], "C6": [0.45, 0.2], "Si175": [-1.51, -1.05, -0.07], "Si5": [0.52, 1.56], "O202": [1.38, -2.23, 0.27], "Si7": [2.18, 0.84, 1.38], "O235": [-2.72, 0.05, 0.08], "O247": [-0.56, 2.68, 0.48], "O228": [2.79, -0.02, 0.11], "Si186": [-0.22, 2.62, -1.19], "C12": [-1.26, -2.18, 1.43], "O234": [-1.73, -1.8, -1.48], "Si19": [-0.49, 0.88, 2.94], "Si182": [2.88, -1.64, -0.04], "Si15": [-3.2, 0.85, 1.42], "O229": [-0.06, 2.36, -2.83]}}, "change of HSE06's formation energy in a cell of twice the area, eV": 0.0, "higher_forms_without_the_electronic_search": {"r²SCAN": [{"eV_higher": 0.82, "net_spin_moment_mu_B": 1, "new_bonds_angstrom": {"Si175–C248": 1.91, "O199–C248": 1.17}, "broken_bonds_angstrom": {"C6–O199": 3.56, "Si175–O199": 2.94}}, {"eV_higher": 1.02, "net_spin_moment_mu_B": 1, "new_bonds_angstrom": {"C6–C248": 1.58, "Si186–C248": 2.0, "O199–C248": 1.39}, "broken_bonds_angstrom": {"C6–O199": 2.42}}]}}, {"charge": "−2", "formation_energy_eV": {"HSE06": 9.27, "HISS": 10.38, "r²SCAN": 8.13}, "in_HSE06": {"net_spin_moment_mu_B": 0, "atoms": [{"atom": "C248", "bonds_angstrom": {"O199": 1.208, "Si175": 1.978, "Si186": 2.081}, "bond_angles_degrees": [117.1, 120.0, 122.7], "iao_charge": -0.12}, {"atom": "C6", "bonds_angstrom": {"Si5": 1.787, "Si19": 1.794, "Si7": 1.798}, "bond_angles_degrees": [108.8, 113.1, 113.3], "iao_charge": -1.18, "iao_charge_in_the_clean_stack": -0.63}, {"atom": "O199", "bonds_angstrom": {"C248": 1.208}, "iao_charge": -0.42, "iao_charge_in_the_clean_stack": -0.65}, {"atom": "Si175", "bonds_angstrom": {"O235": 1.637, "O234": 1.667, "C248": 1.978, "C12": 2.102}, "bond_angles_degrees": [98.8, 99.2, 99.5, 105.0, 105.0, 144.6], "iao_charge": 1.33, "iao_charge_in_the_clean_stack": 1.66}], "new_bonds_angstrom": {"Si175–C248": 1.98, "Si186–C248": 2.08, "O199–C248": 1.21}, "broken_bonds_angstrom": {"C6–O199": 3.55, "Si175–O199": 2.79}, "largest_move_of_a_host_atom_angstrom": {"within 5 Å": 2.28, "beyond": 0.24}, "localised_orbitals": [{"eV": 1.29, "spin": "both", "filling": 1.0, "share_on_the_near_atoms": 0.69, "largest_shares": {"C6": 0.33, "O199": 0.1, "Si175": 0.06, "C248": 0.05}}, {"eV": 2.68, "spin": "both", "filling": 1.0, "share_on_the_near_atoms": 0.9, "largest_shares": {"O199": 0.29, "C248": 0.18, "C6": 0.12, "Si175": 0.1}}], "included_correction_for_periodic_images_eV": 0.45, "near_atoms_angstrom": {"C248": [-0.03, 0.43, -1.22], "Si175": [-1.19, -0.77, -0.17], "C6": [0.4, 0.14], "O199": [0.81, -0.03, -1.96], "Si5": [0.49, -1.64, 1.61], "O235": [-2.43, 0.25, 0.12], "O202": [1.33, -2.18, 0.27], "Si7": [2.07, 0.8, 1.4], "O247": [-0.52, 2.53, 0.45], "O228": [2.79, -0.01, 0.15], "Si186": [-0.27, 2.5, -1.23], "O234": [-1.73, -1.77, -1.39], "C12": [-1.25, -2.15, 1.41], "Si19": [-0.49, 0.84, 2.96], "Si182": [2.84, -1.62, -0.03], "Si15": [-3.14, 0.88, 1.43], "O229": [-0.13, 2.36, -2.9]}}, "change of HSE06's formation energy in a cell of twice the area, eV": 0.07, "higher_forms_without_the_electronic_search": {"HSE06": [{"eV_higher": 0.33, "net_spin_moment_mu_B": 0, "new_bonds_angstrom": {"Si175–C248": 1.98, "O199–C248": 1.17}, "broken_bonds_angstrom": {"C6–O199": 3.72, "Si175–O199": 2.92}}]}}], "to_add_to_HSE06's_formation_energies_eV": {"with C from 4H-SiC that is in equilibrium with the element Si": 0.55}, "charges_tried_and_not_held": {"r²SCAN": {"−3": "an electron lay in the stack's own empty states, wholly or in part", "−4": "an electron lay in the stack's own empty states, wholly or in part"}}, "agreement_of_the_functionals": {"formation_energies_of_one_sign": "4 of 5"}, "run_times": ["r²SCAN relaxation in our DFT code, 36 runs (247 to 248 atoms): 31 to 735 s each on 16 vCPUs (AMD EPYC, AMD EPYC 9755, Intel Xeon, Intel Xeon 6975P-C).", "search of the defect's forms with the learned potential PET-MAD, 2 runs (248 atoms): 588 to 687 s each on 16 vCPUs (AMD EPYC).", "r²SCAN single point with a search for lower states in our DFT code, 8 runs (247 to 248 atoms): 78 to 502 s each on 16 vCPUs (AMD EPYC, Intel Xeon, Intel Xeon 6975P-C).", "r²SCAN rough single points on the proposed forms in our DFT code, 6 runs (248 atoms): 22 to 118 s each on 16 vCPUs (AMD EPYC, Intel Xeon).", "relaxations with a learned potential, and not DFT, 10 runs (248 atoms): 8 to 17 s each on one shared H100.", "HSE06 relaxation in our DFT code, 8 runs (247 to 248 atoms): 183 to 653 s each on 16 vCPUs (AMD EPYC, Intel Xeon, Intel Xeon 6975P-C).", "HSE06 single point with a search for lower states in our DFT code (247 atoms): 29 s on one H200.", "HSE06 single point with a search for lower states in our DFT code, 10 runs (248 atoms): 26 to 39 s each on one H100.", "HISS single point with a search for lower states in our DFT code, 5 runs (248 atoms): 41 to 87 s each on one H100.", "HISS single point with a search for lower states in our DFT code (247 atoms): 47 s on one H200.", "TASK single point with a search for lower states in our DFT code, 5 runs (248 atoms): 10 to 13 s each on one H100.", "TASK single point with a search for lower states in our DFT code (247 atoms): 69 s on 16 vCPUs (AMD EPYC).", "r²SCAN relaxation in our DFT code (247 atoms): 13 s on one H100.", "HSE06 relaxation in our DFT code (494 atoms): 749 s on 32 vCPUs (AMD EPYC).", "HSE06 relaxation in our DFT code, 5 runs (495 atoms): 28 to 54 s each on one H100."]}